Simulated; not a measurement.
{"material": "amorphous SiO₂/largely crystalline HfO₂ with an oxide layer of 75% Gd and 25% Be", "family": "dipole layers between amorphous silica and largely crystalline hafnia", "design": {"dopant": "Be", "codopant": "Gd", "share": 75}, "added_cations_1e14_per_cm2": {"Be": 1.81, "Gd": 5.44}, "method": "Learned potentials made this structure. NEP89 quenched the two films, and PET-MAD relaxed them, and then, with every mass set to 25 u, melted the middle of the stack at 5000 K, held it at 3200 K for 4.5 ps, cooled it to 1400 K in 9 ps and then to 100 K, and relaxed it. r²SCAN in VASP at 420 eV (PAW, Γ point, dipole correction) then relaxed it for up to 12 steps, towards 0.12 eV/Å. Atoms tagged 0 stayed where the potentials put them, and those tagged 2 moved as one body. A threshold shift is the vacuum step of a blank, which is the same stack with a layer of HfO₂, less this stack's. The learned potential is poor for open 4f shells, so it melted Y in place of Gd, and only the DFT relaxation tells the two apart. There Gd is trivalent, with its 4f electrons held in the core, so their levels are left out of the gap. Our DFT code has no PAW file of Eu, Gd or Yb with 4f in the core, so VASP calculated these cells. The undoped ones are our DFT code's.", "check_against_measurements": "This method missed its check: for six elements, differences between mean shifts were 0.32 V off, where 0.25 was allowed and predicting no change gives 0.44. That supports a large change's direction, and not its size. The other quantities are unchecked. No measured shift was compared for Be. Measured with Gd alone, in other stacks: about −0.35 V from a cap of unknown dose, though +0.11 V without the gate's silicon overlayer (Caraveo-Frescas et al., Applied Physics Letters, 2012).", "limits": "There is no silicon channel, gate metal or fixed charge, and the layer was put at the interface by hand. The potentials have no explicit long-range electrostatics. PET-MAD's energies favour large dipoles more than r²SCAN's do, so it probably exaggerates differences between layers. The slab's free faces can set its gap. The melt's height is fixed by an assumed volume for each oxide, which the added thickness mostly repeats.", "note": "This is one small glass. Its step scatters from glass to glass by 0.6 to 1.2 V, depending on the layer, so only the mean of many is a prediction. A state's shares are of its weight inside VASP's PAW spheres, and another division would give other shares.", "zero_of_the_shifts": "The blank only adds HfO₂ to HfO₂, which should shift nothing, yet its vacuum step lies 0.26 ± 0.05 V from that of the stack with no layer, for an unknown cause. So the zero of these shifts is unsure by about that much, and those from the blank were mostly more negative than the measured ones.", "threshold_shift_of_all_cells_V": {"mean": -0.339, "standard_error": 0.062, "cells": 125, "mean_from_the_stack_with_no_layer": -0.072}, "r2SCAN": {"vacuum_step_hafnia_less_silica_eV": -1.313, "slab_gap_eV": 3.78, "highest_filled_state_shares": {"Si": 0.0, "O": 0.91, "Hf": 0.09, "Gd": 0.0, "Be": 0.0}, "lowest_empty_state_shares": {"Si": 0.0, "O": 0.16, "Hf": 0.79, "Gd": 0.04, "Be": 0.0}, "threshold_shift_V": -0.227, "largest_force_left_eV_per_angstrom": 0.132, "dopants": {"Be": {"effective_coordination_number": 2.83, "oxygen_bond_angstrom": 1.569, "share_of_its_oxygens_on_Si": 0.5, "share_of_its_oxygens_on_Hf": 0.5}, "Gd": {"effective_coordination_number": 5.6, "oxygen_bond_angstrom": 2.31, "share_of_its_oxygens_on_Si": 0.52, "share_of_its_oxygens_on_Hf": 0.59}}, "Si_O_Si_bridges": 40, "oxygens_on_one_Si": 16, "O_O_bonds": 0}, "structure_from_the_learned_potentials": {"cell_angstrom": [10.5, 10.5, 30.0], "elements": "Si O Si O O O O Si Si Si O Si Si O O O O O Si O O O Si Si O O Si O O Si Si O Si O O O O O Si O O Si O O O O O Si Si O O O O Si Si O O O O O O Si Si O O O O Si O Si O O O Hf Hf O Hf Hf O Hf Hf O O O O O O O O O Hf Hf Hf O O O O O O O Hf Hf Hf Hf O O O O Hf O O O Hf O O Hf O O O O O Hf O O O O O Hf O O O O Hf O Hf Hf Hf Hf O O O O O Hf O O O O O O Gd Gd Gd Gd O Be O Gd O O Gd O Be", "tags": "1111100100001101100111010101011000010011100001010010110000011100101110112221112112112111112221111212111212121111121222121121221211121111121112211111111111111111111", "positions_angstrom": [[6.225, 6.632, 10.02], [1.095, 9.197, 12.123], [1.724, 4.149, 11.051], [4.17, 7.774, 12.306], [7.084, 0.662, 9.811], [4.228, 0.771, 6.428], [3.615, 0.023, 8.783], [10.12, 6.191, 10.497], [8.544, 1.323, 6.544], [1.654, 8.799, 7.049], [7.317, 7.693, 6.526], [6.32, 3.353, 6.581], [7.598, 4.45, 11.193], [7.644, 3.217, 10.15], [10.498, 6.438, 8.97], [7.865, 4.006, 12.721], [8.75, 5.4, 10.642], [3.289, 8.769, 6.88], [4.272, 9.977, 7.398], [6.519, 8.012, 10.814], [1.46, 3.06, 12.212], [6.328, 7.634, 17.209], [1.027, 1.058, 6.26], [6.534, 2.197, 9.571], [3.034, 5.487, 8.446], [5.412, 2.113, 10.756], [7.544, 6.204, 7.168], [9.815, 7.639, 11.088], [8.376, 9.32, 8.409], [5.765, 1.04, 11.956], [8.534, 0.238, 13.35], [3.107, 3.1, 7.555], [0.102, 6.146, 7.39], [7.594, 2.522, 5.996], [7.888, 10.376, 6.129], [5.717, 0.091, 18.182], [9.104, 5.886, 6.861], [1.35, 9.315, 8.59], [4.287, 2.474, 14.426], [9.62, 10.307, 10.449], [0.547, 5.241, 11.457], [2.081, 4.222, 8.09], [1.308, 1.248, 7.865], [0.946, 4.78, 7.082], [2.177, 1.953, 5.482], [3.174, 4.915, 11.041], [8.712, 1.345, 8.189], [5.541, 8.608, 11.998], [7.343, 9.203, 7.129], [6.665, 4.953, 6.588], [5.062, 1.696, 13.237], [1.139, 9.95, 6.002], [5.06, 10.122, 11.637], [3.266, 6.174, 9.906], [8.544, 0.18, 9.313], [5.803, 9.532, 7.52], [6.145, 2.661, 8.059], [0.892, 7.412, 6.74], [7.179, 6.339, 8.747], [9.188, 9.293, 12.85], [1.421, 3.712, 9.51], [10.1, 9.143, 11.483], [2.012, 0.276, 8.977], [4.918, 3.121, 5.744], [2.264, 7.251, 10.513], [10.025, 1.533, 5.9], [1.829, 0.777, 10.476], [2.329, 6.621, 16.997], [6.258, 5.353, 11.052], [3.613, 2.255, 6.255], [4.707, 6.791, 9.589], [6.485, 8.62, 13.285], [2.072, 9.87, 22.669], [9.078, 8.198, 23.8], [0.339, 5.762, 22.191], [0.386, 6.589, 20.258], [9.066, 2.904, 21.619], [9.266, 2.744, 16.528], [9.088, 4.772, 22.697], [9.509, 5.951, 16.5], [6.949, 8.114, 15.115], [7.329, 6.953, 23.928], [5.601, 9.619, 15.663], [0.303, 1.467, 17.696], [5.576, 1.806, 23.374], [7.797, 2.367, 15.153], [8.608, 9.883, 19.525], [9.811, 1.218, 13.017], [1.303, 10.043, 14.877], [3.767, 1.306, 21.368], [3.819, 0.471, 23.207], [7.32, 0.47, 23.218], [5.576, 8.207, 23.793], [0.165, 2.26, 15.254], [3.822, 3.863, 21.147], [6.101, 6.365, 14.648], [3.061, 0.289, 17.439], [3.831, 9.393, 24.51], [2.544, 5.315, 18.016], [9.079, 1.802, 23.39], [1.754, 1.094, 16.078], [1.525, 3.531, 18.189], [10.335, 0.558, 19.484], [3.839, 5.765, 22.19], [5.206, 5.182, 18.593], [2.078, 1.806, 23.372], [7.591, 6.47, 20.189], [2.067, 7.299, 21.993], [6.862, 6.082, 18.312], [2.204, 2.192, 19.552], [3.559, 6.94, 16.01], [3.616, 9.473, 19.76], [2.116, 2.873, 21.632], [5.589, 4.779, 22.687], [7.278, 1.294, 21.392], [0.318, 0.468, 23.217], [5.569, 7.298, 21.987], [3.828, 6.951, 23.93], [5.528, 2.118, 19.656], [0.324, 9.388, 24.518], [0.938, 6.591, 16.161], [7.218, 0.963, 19.34], [7.318, 9.391, 24.518], [8.98, 7.028, 18.119], [2.088, 4.776, 22.688], [0.329, 6.947, 23.937], [7.335, 3.848, 21.166], [7.344, 5.763, 22.189], [0.357, 3.825, 21.087], [9.297, 4.536, 15.049], [8.994, 2.087, 19.694], [5.578, 9.871, 22.658], [6.611, 0.842, 16.042], [8.014, 10.291, 14.848], [2.231, 8.04, 20.083], [9.291, 7.781, 19.943], [5.574, 2.902, 21.624], [2.075, 8.202, 23.798], [0.527, 9.169, 19.822], [2.389, 7.853, 18.04], [0.366, 1.232, 21.328], [9.082, 7.295, 21.992], [9.072, 9.866, 22.672], [3.899, 0.895, 19.266], [7.682, 4.848, 16.938], [4.477, 4.069, 14.183], [8.92, 7.447, 15.236], [1.983, 7.018, 13.339], [3.48, 6.384, 20.216], [10.263, 4.24, 17.574], [0.464, 8.195, 14.281], [3.946, 6.212, 13.936], [6.827, 4.308, 14.772], [9.978, 3.376, 13.359], [7.311, 0.809, 12.446], [2.466, 7.712, 11.979], [7.934, 1.404, 17.476], [4.429, 8.872, 17.359], [2.846, 1.728, 14.396], [5.186, 2.191, 15.759], [1.65, 0.835, 12.589], [2.467, 2.925, 16.719], [3.845, 5.509, 19.033]]}, "structure_after_r2SCAN": {"cell_angstrom": [10.5, 10.5, 30.0], "elements": "Si O Si O O O O Si Si Si O Si Si O O O O O Si O O O Si Si O O Si O O Si Si O Si O O O O O Si O O Si O O O O O Si Si O O O O Si Si O O O O O O Si Si O O O O Si O Si O O O Hf Hf O Hf Hf O Hf Hf O O O O O O O O O Hf Hf Hf O O O O O O O Hf Hf Hf Hf O O O O Hf O O O Hf O O Hf O O O O O Hf O O O O O Hf O O O O Hf O Hf Hf Hf Hf O O O O O Hf O O O O O O Gd Gd Gd Gd O Be O Gd O O Gd O Be", "tags": "1111100100001101100111010101011000010011100001010010110000011100101110112221112112112111112221111212111212121111121222121121221211121111121112211111111111111111111", "positions_angstrom": [[6.222, 6.76, 9.992], [1.209, 9.36, 12.125], [1.777, 4.25, 11.028], [4.232, 7.987, 12.276], [7.119, 0.751, 9.839], [4.228, 0.771, 6.428], [3.615, 0.023, 8.783], [10.15, 6.306, 10.515], [8.544, 1.323, 6.544], [1.654, 8.799, 7.049], [7.317, 7.693, 6.526], [6.32, 3.353, 6.581], [7.585, 4.606, 11.194], [7.676, 3.402, 10.099], [10.498, 6.438, 8.97], [7.842, 4.158, 12.722], [8.745, 5.608, 10.76], [3.289, 8.769, 6.88], [4.272, 9.977, 7.398], [6.509, 8.172, 10.751], [1.554, 3.201, 12.22], [6.54, 8.152, 17.193], [1.027, 1.058, 6.26], [6.597, 2.301, 9.578], [3.034, 5.487, 8.446], [5.509, 2.281, 10.797], [7.544, 6.204, 7.168], [9.949, 7.774, 11.09], [8.376, 9.32, 8.409], [5.912, 1.236, 12.002], [8.698, 0.452, 13.312], [3.107, 3.1, 7.555], [0.102, 6.146, 7.39], [7.594, 2.522, 5.996], [7.888, 10.376, 6.129], [5.942, 0.691, 18.151], [9.104, 5.886, 6.861], [1.35, 9.315, 8.59], [4.52, 2.811, 14.412], [9.663, 10.378, 10.419], [0.581, 5.324, 11.438], [2.081, 4.222, 8.09], [1.308, 1.248, 7.865], [0.946, 4.78, 7.082], [2.177, 1.953, 5.482], [3.222, 5.004, 10.992], [8.712, 1.345, 8.189], [5.605, 8.814, 11.977], [7.343, 9.203, 7.129], [6.665, 4.953, 6.588], [5.363, 1.954, 13.328], [1.139, 9.95, 6.002], [5.122, 10.353, 11.709], [3.292, 6.252, 9.863], [8.544, 0.18, 9.313], [5.803, 9.532, 7.52], [6.145, 2.661, 8.059], [0.892, 7.412, 6.74], [7.179, 6.339, 8.747], [9.314, 9.481, 12.849], [1.43, 3.743, 9.52], [10.218, 9.278, 11.479], [2.012, 0.276, 8.977], [4.918, 3.121, 5.744], [2.317, 7.343, 10.501], [10.025, 1.533, 5.9], [1.843, 0.84, 10.454], [2.48, 7.184, 17.024], [6.245, 5.513, 11.062], [3.613, 2.255, 6.255], [4.715, 6.895, 9.509], [6.582, 8.843, 13.245], [2.302, 10.583, 22.598], [9.308, 8.912, 23.728], [0.569, 6.475, 22.12], [0.601, 7.264, 20.21], [9.289, 3.61, 21.552], [9.521, 3.177, 16.503], [9.318, 5.486, 22.625], [9.648, 6.363, 16.497], [7.082, 8.494, 15.109], [7.559, 7.667, 23.856], [5.796, 10.092, 15.626], [0.568, 2.016, 17.698], [5.807, 2.52, 23.302], [8.084, 2.716, 15.118], [8.79, 10.498, 19.529], [9.973, 1.418, 13.007], [1.498, 10.434, 14.914], [4.004, 2.012, 21.313], [4.05, 1.184, 23.135], [7.551, 1.184, 23.146], [5.806, 8.92, 23.721], [0.368, 2.624, 15.208], [4.057, 4.573, 21.089], [6.213, 6.735, 14.753], [3.289, 0.892, 17.427], [4.061, 10.106, 24.438], [2.762, 5.875, 18.02], [9.309, 2.516, 23.318], [1.962, 1.546, 16.034], [1.782, 4.078, 18.058], [10.514, 1.187, 19.476], [4.069, 6.478, 22.118], [5.419, 5.79, 18.658], [2.308, 2.52, 23.3], [7.797, 7.161, 20.153], [2.298, 8.013, 21.921], [7.087, 6.633, 18.315], [2.509, 2.885, 19.49], [3.684, 7.505, 16.008], [3.818, 10.134, 19.75], [2.356, 3.588, 21.566], [5.819, 5.492, 22.615], [7.508, 2.006, 21.338], [0.548, 1.182, 23.145], [5.799, 8.012, 21.916], [4.059, 7.665, 23.859], [5.764, 2.758, 19.606], [0.554, 10.102, 24.446], [1.075, 7.063, 16.225], [7.435, 1.578, 19.306], [7.548, 10.105, 24.446], [9.194, 7.543, 18.082], [2.318, 5.49, 22.616], [0.559, 7.661, 23.865], [7.566, 4.556, 21.101], [7.574, 6.476, 22.118], [0.583, 4.51, 21.05], [9.459, 4.908, 15.057], [9.188, 2.73, 19.635], [5.808, 10.585, 22.586], [6.868, 1.267, 16.016], [8.191, 10.593, 14.832], [2.421, 8.721, 20.039], [9.492, 8.418, 19.861], [5.808, 3.604, 21.552], [2.305, 8.915, 23.726], [0.713, 9.826, 19.781], [2.523, 8.448, 18.03], [0.59, 1.924, 21.259], [9.312, 8.009, 21.92], [9.302, 10.579, 22.6], [4.138, 1.535, 19.225], [7.861, 5.335, 16.993], [4.652, 4.39, 14.093], [9.027, 7.805, 15.222], [2.046, 7.223, 13.342], [3.687, 7.081, 20.158], [10.484, 4.705, 17.516], [0.622, 8.535, 14.325], [4.044, 6.526, 14.008], [6.949, 4.659, 14.827], [10.025, 3.63, 13.324], [7.478, 0.982, 12.393], [2.515, 7.857, 11.951], [8.196, 1.859, 17.445], [4.629, 9.433, 17.373], [3.107, 2.026, 14.399], [5.472, 2.671, 15.752], [1.831, 1.029, 12.597], [2.647, 3.461, 16.552], [4.041, 6.1, 19.06]]}, "run_times": ["melt and quench of 2 cells with the learned potential PET-MAD, 64 runs (163 atoms): 2,070 to 7,181 s each on 4 vCPUs (AMD EPYC, Intel Xeon).", "r²SCAN relaxation in VASP, 127 runs (163 atoms): 736 to 7,932 s each on 16 vCPUs (AMD EPYC, Intel Xeon).", "HSE06 single point in VASP, 4 runs (163 atoms): 1,262 to 3,246 s each on 16 vCPUs (AMD EPYC)."]}